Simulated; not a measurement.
{"formula": "W2Cr3Si", "space_group": "R-3m", "property": "optical response and colour of a metal", "method": {"name": "r²SCAN", "program": "dft", "known_error": "In our tests on 21 metals, its reflectance near 633 nm missed the measured one by 4 percentage points in the median, but by 19 to 28 in copper, TiN and AuAl₂, and in an earlier test by 38 in VN."}, "notes": ["The spectrum is that of independent particles, without local fields or spin–orbit coupling. The free electrons' damping isn't calculated, but taken as 0.1 eV. The transitions between bands are smeared by 0.1 eV, and their lifetimes, which would smooth peaks and dips, are left out.", "A reflectance is a flat surface's at normal incidence, and the colour is that of its mirror reflection in daylight. They and ε are means over polarisations. The film is free-standing and has that mean ε, and the sunlight is AM1.5G. The sphere is far smaller than the wavelength, and a value for a range is a mean over photon energy.", "These are the figures of the magnetic order that is given, and can change much with that order. The plasma energy and colour can be far off if the moments are false.", "The lowest plasmon is taken as the first energy at which ε₁ rises through zero with an ε₂ under 2, or under 5 if that zero is sharp.", "The remaining notes are on the crystal's structure and ground state.", "r²SCAN puts the magnetic metals Cr, Fe and Co too low in energy beside many of their compounds, so one that has been made can seem unstable, most of all where that element is among its competing phases."], "caution": "The crystal's structure or ground state is in some doubt; see the notes after the results.", "structure": {"cell": {"a": 4.722, "c": 11.994}, "sites": [["W", "6c", 0, 0, 0.3765], ["Cr", "9d", 0.5, 0, 0.5], ["Si", "3a", 0, 0, 0]], "relaxed_in": "r²SCAN", "starting_structure": "a calculated one from the Alexandria database"}, "values": {"unscreened_plasma_energy_of_free_electrons_eV": 3.5, "least_unscreened_plasma_energy_over_polarisations_eV": 3.11, "polarisation_of_plasmon_and_onset": "across c", "lowest_plasmon_eV": null, "interband_onset_eV": null, "reflectance_percent": {"450 nm": 54, "550 nm": 56, "633 nm": 57, "650 nm": 57}, "permittivity_at_633_nm": {"ε1": 3.9, "ε2": 27}, "interband_ε2": {"0.5 eV": 105, "0.75 eV": 53, "1 eV": 37, "1.25 eV": 35, "1.5 eV": 31, "2 eV": 27, "3 eV": 22, "5 eV": 15}, "colour_CIELAB": {"L*": 80, "a*": 0, "b*": 1, "C*": 1}, "sunlight_absorbed_by_an_opaque_piece_percent": 39, "daylight_through_a_10_nm_film_percent": 17, "width_of_hyperbolic_range_eV": 0.0, "absorption_of_a_small_sphere_in_water_um2_per_um3": {"400 to 700 nm": 10, "700 to 1350 nm": 4.2}, "mean_interband_ε2_from_800_to_2500_nm": 46}, "ground_state": {"method": "r²SCAN", "program": "dft", "energy_above_hull_meV_per_atom": 80, "magnetic_order": "ferrimagnetic", "kind_of_order_is_decided_in_this_method": false}, "notes_on_the_results": {"notes": ["The free electrons' plasma energy is 3.50 eV (3.7 across c and 3.1 along c). The plasmon is given for light polarised across c, where the crystal conducts best. That polarisation's ε₁ first rises through zero at 1.10 eV, but with an ε₂ of 33 that is too damped to count as a plasmon. That polarisation has no plasmon up to 24 eV.", "For light polarised across c, the ε₂ of the transitions between bands is already over 1 at 0.3 eV, the lowest energy that is looked at, so no onset is given.", "At 633 nm, by axis, ε is 7.0 + 28i across c and −2.2 + 27i along c. Depending on the polarisation, it reflects 55% across c and 60% along c, a contrast of 5 points.", "The absorption of a small sphere of it in water has no strong, clear peak between 0.5 and 5 eV, but rises to 35 μm² per μm³ by 5 eV. The sphere's plasmon needs ε₁ near −3.5 and a small ε₂.", "From 1.08 eV to 2.19 eV, ε₁ is negative for one polarisation and positive for another, and that is the widest of several such stretches. But to count as hyperbolic it has to be larger in size than ε₂ in both, and no such range is 0.05 eV wide. Within that stretch it comes nearest at 1.42 eV, where ε is 4.3 + 32i across c and −5.0 + 36i along c.", "The remaining notes are on the crystal's structure and ground state.", "The magnetic order is undecided, since the lowest states are too close to rank with confidence. DFT often gives a metal weak moments that the real one lacks, so this one's may not be real."]}, "run_times": {"this_property": ["r²SCAN single point with independent-particle optics (12 atoms, 605 k-points, 176 bands, k·p interpolation between the k-points, spin-polarised): 5.3 min on 16 vCPUs (Intel Xeon)."]}}